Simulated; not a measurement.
{"formula": "Y2Ru2Zn", "space_group": "Immm", "property": "magnetic ordering temperature, exchange couplings and magnons", "method": {"name": "r²SCAN linear response, with a classical Monte Carlo", "program": "The DFT code and UppASD 6.0.2"}, "notes": ["The spins are turned slightly, with all the electrons free to relax, and the energy is mapped on E = −Σ J e·e over pairs of unit vectors, so a positive J favours parallel spins.", "The model leaves out anisotropy, which can hold a collinear order against a small gain.", "The Curie–Weiss temperature is much rougher than an ordering temperature, and can have the wrong sign where couplings compete.", "A coupling's neighbours are the number of such pairs that an atom of its first site has, on average."], "caution": "Some of these results are doubtful; see the notes after them.", "structure": {"cell": {"a": 4.318, "b": 5.487, "c": 8.404}, "sites": [["Y", "4i", 0, 0, 0.2962], ["Ru", "4g", 0, 0.2749, 0], ["Zn", "2b", 0, 0.5, 0.5]], "relaxed_in": "r²SCAN", "starting_structure": "a calculated one from the Open Quantum Materials Database"}, "values": {"curie_temperature_K": null, "mean_field_temperature_K": null, "curie_weiss_temperature_K": 78, "model_keeps_the_order": false, "magnon_bandwidth_meV": null, "mean_spins_with_what_they_induce_μB": {"Ru": 0.29}, "chief_couplings": [{"pair": "Ru–Ru", "distance_Å": 2.47, "neighbours": 1, "J_meV": 8.4}, {"pair": "Ru–Ru", "distance_Å": 3.02, "neighbours": 1, "J_meV": 5.9}, {"pair": "Ru–Ru", "distance_Å": 4.73, "neighbours": 4, "J_meV": -0.05}, {"pair": "Ru–Ru", "distance_Å": 5.46, "neighbours": 8, "J_meV": 0.09}, {"pair": "Ru–Ru", "distance_Å": 5.49, "neighbours": 2, "J_meV": 2.1}, {"pair": "Ru–Ru", "distance_Å": 6.98, "neighbours": 4, "J_meV": -0.14}]}, "ground_state": {"method": "r²SCAN", "program": "dft", "energy_above_hull_meV_per_atom": 8, "magnetic_order": "ferromagnetic", "kind_of_order_is_decided_in_this_method": false}, "notes_on_the_results": {"notes": ["In this calculation it is a metal.", "All of one atom's couplings add up to: Ru +20.2 meV. The model fades them out between 12 and 24 Å, and each sum is of the faded ones, though the chief couplings are given whole.", "Cooled in UppASD, the model ends in a spiral with a period of about 15 Å, 0.03 meV per spin below this order. That gain is 0.3% of the cooled state's energy. In that state the Ru–Ru pairs at 6.98 Å that are parallel in this order have a mean cosine of −0.22, and the Ru–Ru pairs at 8.64 Å that are parallel in this order have a mean cosine of −0.90.", "In a classical Monte Carlo (UppASD) the cooled state orders at 27 K, against 78 K in mean field. Since that state isn't the collinear order that was calculated, neither of its temperatures is given as a value. Couplings from small turns may not hold so far from the calculated order, so they suggest only that turning some spins would lower it. Moments this small change their size as they turn, which the model leaves out, so the temperatures may be wrong by a factor of two or more.", "The response is on a k-mesh of 1,024 points, with a smearing of 0.1 eV.", "A metal's distant couplings converge slowly. In our test on 142 metals of up to 16 atoms, by the force theorem, a k-mesh 1.5 times as fine, with the couplings faded out by 36 Å, changed the mean-field temperature by a median 1%. It changed those stiffnesses and magnon speeds that we would give as values by a median 3%, and one in ten by over 14%, and it reversed the order's stability against small turns in 9 of the metals.", "The remaining notes are on the crystal's structure and ground state.", "The magnetic order is undecided, since the lowest states are too close to rank with confidence. DFT often gives a metal weak moments that the real one lacks, so this one's may not be real."]}, "run_times": {"this_property": ["r²SCAN single point (5 atoms, 160 k-points, spin-polarised, light settings): 9 s on 4 vCPUs (AMD EPYC).", "r²SCAN single point with exchange couplings (5 atoms, 1,024 k-points, spin-polarised): 7.5 min on 8 vCPUs (Intel Xeon).", "UppASD, classical Heisenberg Monte Carlo temperature scan with the model's ground state (2 spins and 1,186 couplings per cell, supercells of some thousands of spins): 10 min on 2 vCPUs (AMD EPYC).", "Together these used 81 vCPU-minutes."]}}